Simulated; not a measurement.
{"formula": "La2MgZnTe5", "space_group": "Cmc2_1", "property": "point defect", "of": {"defect": "La on Zn's site"}, "method": {"name": "r²SCAN+rVV10 supercell at one k-point, searched from several starting structures in PBEsol, corrected for its size, and set against HSE06's band edges", "program": "VASP 6.6.1, with our DFT code for the band edges and the permittivity, and pydefect 0.10.1 for the correction"}, "notes": ["Charges from +1 to −1 were calculated, in a supercell of 54 atoms whose images lie 11.5 Å apart. There, at one mean-value k-point, away from Γ, VASP relaxed ten defect structures with PBEsol, and then, with r²SCAN+rVV10, the best at each charge that the defect held. A relaxation stops, often at its first step in the second functional, once it is predicted to gain under 4 meV more in the first or 8 meV in the second, and that gain is counted. One that runs out of steps may have up to 50 meV left. The size correction (after Kumagai and Oba) uses a static permittivity of 19 to 20 by axis.", "Only the nearest neighbours are listed, so longer bonds may be left out.", "The remaining notes are on the crystal's structure and ground state.", "Without spin–orbit coupling, a narrow gap in r²SCAN+rVV10 of a compound of Sb, Te, Hg or Tl can be too wide as well as too narrow.", "With spin–orbit coupling a gap in r²SCAN+rVV10 is usually too narrow, so it needn't be nearer the real one than the gap without."], "caution": "Some of these results are doubtful; see the notes after them.", "structure": {"cell": {"a": 4.366, "b": 19.011, "c": 12.95}, "sites": [["La", "4a", 0, 0.1132, 0], ["La", "4a", 0, 0.1307, 0.3839], ["Mg", "4a", 0, 0.2025, 0.6738], ["Zn", "4a", 0, 0.4367, 0.2318], ["Te", "4a", 0, 0.0468, 0.6246], ["Te", "4a", 0, 0.2861, 0.0231], ["Te", "4a", 0, 0.3103, 0.3335], ["Te", "4a", 0, 0.3544, 0.688], ["Te", "4a", 0, 0.4977, 0.9078]], "relaxed_in": "r²SCAN+rVV10", "starting_structure": "a calculated one from the Alexandria database"}, "values": {"host_band_gap_eV": 1.37, "stable_charges": [1, 0], "further_charges_may_be_stable": true, "transition_levels": [{"charges": "+1/0", "above_valence_band_eV": 1.34, "below_conduction_band_eV": 0.04, "kind": "shallow donor"}], "formation_energy_with_fermi_level_at_valence_band_top_eV": {"+1": 0.88, "0": 2.21}, "formation_energy_with_fermi_level_in_mid_gap_eV": 1.56, "growth_for_these_energies": {"favours_the_defect": "most", "chemical_potentials_from_elements_at_0_K_eV": {"La": -3.15, "Zn": -0.03}, "in_equilibrium_with": ["the phases into which the crystal would decompose, in its place", "solid La₂Te₃ (structure by analogy)", "solid ZnTe from the Materials Project", "solid LaZn₁₃ from the Materials Project"]}, "opposite_growth": {"chemical_potentials_from_elements_at_0_K_eV": {"La": -4.02, "Zn": -0.6}, "in_equilibrium_with": ["the phases into which the crystal would decompose, in its place", "solid La₂Te₃ (structure by analogy)", "solid ZnTe from the Materials Project", "solid La₆Te₁₁ from our own calculations"], "adds_to_formation_energy_eV": 0.29}}, "ground_state": {"method": "r²SCAN+rVV10", "program": "our DFT code", "energy_above_hull_meV_per_atom": 21, "magnetic_order": "none"}, "notes_on_the_results": {"notes": ["Aligned by the mean electrostatic potential, HSE06's valence-band top lies 0.24 eV below r²SCAN+rVV10's, and its conduction-band bottom 0.07 eV above r²SCAN+rVV10's, whose gap is 1.06 eV with the supercell's settings. These values leave out spin–orbit coupling, which narrows the ground state's gap by 0.20 eV. Unless it is said below, a deep level stays put while those edges move, so its depth changes by that edge's shift.", "The level (+1/0) is shallow: no deeper state of its electron was found by a search that began in PBEsol, and a hydrogen-like model with a calculated band mass of 0.97 free-electron masses binds it by roughly 0.035 eV.", "At a charge of +1, it has 5 Te at 2.93 to 3.42 Å, where Zn had 4 Te at 2.60 to 2.74 Å, and lies 0.6 Å off the site.", "These energies put the crystal 21 meV per atom above its competing phases of other formulas, which is within the functional's error, so it is taken as level with them, which narrows the chemical potentials' range or fixes them.", "Where La has a partly filled d or f shell, its levels are less sure, since r²SCAN misplaces such a shell. Much of the conduction-band bottom lies on La, whose 4f levels r²SCAN+rVV10 misplaces, so the defect's levels are less sure than usual. At a charge of −1 the extra electrons spread widely from each of the search's usual starting structures that settled in PBEsol, whose conduction band lies too low. So four distorted starting structures were relaxed again at a k-point where that band lies 0.11 eV higher. None gave a settled structure with those electrons localised in the gap. A DX centre isn't ruled out.", "The supercell's shape and volume were held, and the strain around this La reaches its images, so the formation energies may be too high or too low."], "on_the_method": {"known_error": "This sort of defect wasn't checked systematically, but donors' levels deeper than 0.1 eV were 0.4 eV from measured ones on average, and anion vacancies' 0.6 eV; formation energies were 0.5 eV off for Schottky and Frenkel pairs, nearly all in halides, and a like calculation of neutral oxygen vacancies was 0.8 eV off."}}, "run_times": {"this_property": ["Our DFT code, r²SCAN single point, 2 runs (18 atoms): 21 s (20 k-points) and 51 s (80 k-points) on 4 vCPUs (AMD EPYC).", "Our DFT code, r²SCAN single point with band energies (18 atoms, 20 k-points, bands at 48 k-points): 22 s on 16 vCPUs (AMD EPYC).", "Our DFT code, r²SCAN single point with band energies, 2 runs (18 atoms): 28 s (60 k-points, bands at 4 k-points) and 34 s (20 k-points, bands at 16 k-points) on 4 vCPUs (AMD EPYC).", "Our DFT code, HSE06 single point with band energies (18 atoms, 48 k-points, bands at 1 k-point): 13 min on 32 vCPUs (AMD EPYC).", "Our DFT code, r²SCAN DFPT Γ-point phonons, permittivity and Born charges with their ground state (18 atoms, 81 k-points, further k-points of its own for the field's response): 5.0 min on 16 vCPUs (AMD EPYC).", "pydefect, finite-size charge corrections, 9 runs: 2 to 3 s each on 4 vCPUs (Intel Xeon), summing to 20 s.", "Its runs, timed or not, include those on the perfect crystal, and any on an element, but not those behind its hull of competing phases."]}}